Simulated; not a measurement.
{"formula": "CsNaPaCl6", "space_group": "P-31c", "property": "effective masses", "method": {"name": "r²SCAN+rVV10 without spin–orbit coupling or phonons, as the bare bands' conductivity masses, averaged over each edge's carriers at 300 K", "program": "The DFT code and BoltzTraP2 26.3.1"}, "notes": ["A carrier's mass is the harmonic mean over directions.", "The distance to the next band is the least at one k-point, among the states within 0.1 eV of the edge.", "A density-of-states mass is that of one band with both spins which would hold as many carriers.", "The moments are held in their order, which a real crystal may have lost at 300 K. Another order, even of nearly the same energy, can halve or double a heavy mass.", "Values are capped at 50 mₑ. A heavier mass is only rough, and the interpolation's noise can make it far too light.", "In reality an actinide's 5f bands are much changed by spin–orbit coupling and by correlation, which are left out, so the figures for any edge that is made of them are only a rough guide.", "Coordinates of k are in the reciprocal axes of the conventional cell.", "The remaining notes are on the crystal's structure and ground state.", "Few compounds of Pa have been made, so a missing competing phase is likelier than usual.", "A partly filled 5f shell has several states in r²SCAN, and a calculation can end in one that is up to 0.1 eV per atom above the lowest, with another gap and another ranking of the magnetic orders.", "r²SCAN puts the filled 5f levels of protactinium too high and the empty ones too low, so the real gap may be much wider than r²SCAN's, as it was by 1.5 to 2 eV in our tests of three dioxides.", "With spin–orbit coupling a gap in r²SCAN+rVV10 is usually too narrow, so it needn't be nearer the real one than the gap without.", "r²SCAN+rVV10 can choose the wrong magnetic order, or give one to a crystal that really has none."], "caution": "Some of these results are doubtful; see the notes after them.", "values": {"electron_mass_mₑ": "over 50", "electron_masses_by_direction_mₑ": {"in the ab plane": "over 50", "along c": "over 50"}, "electron_density_of_states_mass_mₑ": 26, "effective_density_of_conduction_states_at_300_K_per_cm3": 3.4e+21, "conduction_bottom_at": "Γ", "distance_to_the_next_conduction_band_of_its_spin_eV": 0.0, "distance_to_the_conduction_bottom_of_the_other_spin_eV": 0.34, "hole_mass_mₑ": "over 50", "hole_masses_by_direction_mₑ": {"in the ab plane": "over 50", "along c": "over 50"}, "hole_density_of_states_mass_mₑ": 23, "effective_density_of_valence_states_at_300_K_per_cm3": 2.7e+21, "valence_top_at": "Γ", "distance_to_the_next_valence_band_of_its_spin_eV": 0.0, "distance_to_the_valence_top_of_the_other_spin_eV": "over 3"}, "structure": {"cell": {"a": 7.071, "c": 15.026}, "sites": [["Cs", "2b", 0, 0, 0], ["Na", "2c", "1/3", "2/3", 0.25], ["Pa", "2d", "2/3", "1/3", 0.25], ["Cl", "12i", 0.0129, 0.3764, 0.648]], "relaxed_in": "r²SCAN+rVV10", "starting_structure": "a calculated one from the Alexandria database"}, "ground_state": {"method": "r²SCAN+rVV10", "program": "dft", "energy_above_hull_meV_per_atom": 40, "magnetic_order": "ferromagnetic", "kind_of_order_is_decided_in_this_method": false}, "notes_on_the_results": {"notes": ["Electrons, whose edge lies at Γ: 120 mₑ in the ab plane and 190 along c, with a harmonic mean of 140. Their density-of-states mass, that of one band with both spins which would hold as many carriers as all their valleys do, is 26.3 mₑ. At the edge's own wavevector, the next band of its spin lies 0.04 eV higher. Among the states within 0.1 eV of the edge, that vertical distance falls to zero. The other spin's edge lies about 0.34 eV higher.", "Holes, whose edge lies at Γ: 17000 mₑ in the ab plane and 13000 along c, with a harmonic mean of 15000. Their density-of-states mass, that of one band with both spins which would hold as many carriers as all their valleys do, is 22.8 mₑ. Two bands of one spin meet at the edge, to within 5 meV. The other spin's edge lies about 3.25 eV lower.", "HSE06 puts the conduction bottom near k = (0.17, 0.17, 0.33), so the electrons' masses may differ from these.", "HSE06 puts the valence top near k = (0.17, 0.17, 0.33), so the holes' masses may differ from these.", "The gap of these bands, 1.36 eV, is well under HSE06's, 3.48, so their edges may be other states than the real ones, or have other shapes.", "The interpolation failed our checks on a uniform k-mesh of 108 points, so these masses are from one of 726, with any finer points near the band edges.", "A check of the slopes at some points suggests that the interpolation makes the holes about 7% too light.", "The remaining notes are on the crystal's structure and ground state.", "The ground state's moments on protactinium are the spins alone, without the orbital moments that spin–orbit coupling brings. The real moments on protactinium, and their order, may be quite different, or they may vanish.", "The magnetic order is undecided, since the lowest states are too close to rank with confidence. The spins lie 7.1 Å or more apart and hardly couple, so they would be paramagnetic at all but the lowest temperatures."], "on_the_method": {"known_error": "We have no test on magnets or on bands as narrow as its electrons' and holes', whose masses depend strongly on the functional, and whose real carriers often hop as small polarons."}}, "run_times": {"this_property": ["r²SCAN+rVV10 single point with band energies, 13 runs (18 atoms, 75 k-points, spin-polarised): from 14 s (bands at 36 k-points) to 84 s (bands at 320 k-points) on 16 vCPUs (AMD EPYC), summing to 11 min.", "BoltzTraP2, band interpolation and Boltzmann transport, 3 runs (18 atoms, 20 bands): from 3 s (17 irreducible k-points) to 9 s (416 irreducible k-points) on 4 vCPUs (AMD EPYC), summing to 16 s.", "Together these used 2.9 vCPU-hours."]}}